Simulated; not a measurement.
{"formula": "BaZnO2", "space_group": "P3_121", "property": "relaxed structure and formation energy", "method": {"name": "r²SCAN", "program": "dft", "known_error": "On oxides and halides in our tests, it missed measured formation enthalpies by 0.07 eV per atom and volumes by 1% on average. Its competing phases and elements may have used one too. Put on one zero, their energies agreed within 0.13 meV per atom in nine of ten, but about one magnetic run in fifty ended in another state."}, "notes": ["A learned potential took the relaxation's first steps, and DFT finished it. No distortion of lower symmetry was looked for, except any that an order of spins or orbitals brings, so the crystal may be unstable against one.", "The hull is built from a list of measured and predicted phases of these elements, in the same method. Most of those were relaxed by a learned potential and then loosely by DFT, which in a few left the potential's cell as it was.", "The formation energy is relative to bcc Ba, hcp Zn and O₂ molecules.", "The gap in r²SCAN is typically 20 to 30% too narrow, by our tests."], "structure": {"cell": {"a": 5.88, "c": 6.729}, "sites": [["Ba", "3a", 0.3458, 0, "1/3"], ["Zn", "3b", 0.4162, 0, "5/6"], ["O", "6c", 0.1269, 0.7035, 0.9592]], "relaxed_in": "r²SCAN", "before_relaxation": {"source": "a measured one from the Crystallography Open Database", "space_group": "P3_121", "cell": {"a": 5.886, "c": 6.734}, "sites": [["Ba", "3a", 0.347, 0, "1/3"], ["Zn", "3b", 0.418, 0, "5/6"], ["O", "6c", 0.118, 0.698, 0.96]]}}, "values": {"formation_energy_eV_per_atom": -2.263, "energy_above_hull_meV_per_atom": 0, "cohesive_energy_eV_per_atom": 4.56, "band_gap_eV": 2.86, "gap_is_direct": false, "least_direct_gap_eV": 2.88, "density_g_per_cm3": 5.8, "volume_Å3_per_atom": 16.79, "magnetic_order": "none", "dimensions_of_bonding": 3, "is_polar": false, "nearest_neighbours_Å": {"Zn–O": 1.92, "Ba–O": 2.66}, "neighbours": {"Ba": "8 O at 2.66 to 3.27 Å and 2 Zn at 3.19 Å", "Zn": "4 O (2 at 1.92 and 2 at 2.02 Å) [ZnO₄ tetrahedron, angles 99 to 129°]", "O": "2 Zn at 1.92 and 2.02 Å (148° apart) and 4 Ba at 2.66 to 3.27 Å"}, "shortest_distances_of_other_pairs_Å": {"Zn–Zn": 3.8}, "lowest_mixture_of_other_formulas": [{"formula": "Ba2ZnO3", "space_group": "C2/c", "share_of_atoms": 0.75, "formation_energy_eV_per_atom": -2.456, "structure_is_from": "the Materials Project"}, {"formula": "ZnO", "space_group": "P6_3mc", "share_of_atoms": 0.25, "formation_energy_eV_per_atom": -1.636, "structure_is_from": "the Materials Project"}], "energy_above_that_mixture_meV_per_atom": -11}, "measured": ["Measured at an unlisted temperature: a = 5.886 Å and c = 6.734 Å (Zeitschrift für anorganische und allgemeine Chemie 305, 241, 1960; COD 1540010). The relaxed volume is 0.3% smaller. In the measured cell, the relaxed fractional coordinates put every atom within 0.05 Å of its measured place.", "Measured: volume 16.84 Å³/atom (diffraction)."], "notes_on_the_results": {"notes": ["Through its 8 O, Ba shares faces with 4 Ba and 2 Zn, edges with 2 Ba and 4 Zn, and corners with 8 Ba and 2 Zn. Through its 4 O, Zn shares faces with 2 Ba, edges with 4 Ba, and corners with 2 Ba and 4 Zn (Zn–O–Zn 148°).", "Another structure of this formula, one built by analogy with a form of SrZnO₂, in space group Cmcm, lies 6 meV per atom above the crystal.", "The relaxed crystal is itself among the listed phases, one from the Materials Project, and the Materials Project or the COD lists a sample in its space group.", "No moments survive from a start with parallel spins.", "The band gap is indirect, from a point near k = (0.01, 0, 0.15) to Γ. At their nearest, the two edges' k-points lie 0.14 Å⁻¹ apart. The least direct gap lies at Γ. Here k is in the reciprocal axes of the conventional cell."]}, "run_times": {"relaxation_and_ground_state": ["r²SCAN single point, 2 runs (12 atoms): 9 s (243 k-points) and 14 s (4×4×4 k-mesh, spin-polarised) on 4 vCPUs.", "r²SCAN relaxation (12 atoms, 4×4×4 k-mesh, 4 steps): 4 s on 16 vCPUs (AMD EPYC).", "r²SCAN single point with band energies, 3 runs (12 atoms, 4×4×4 k-mesh): from 8 s (bands at 15 k-points) to 18 s (bands at 38 k-points) on 4 vCPUs, summing to 35 s.", "Together these used 4.9 vCPU-minutes."]}}